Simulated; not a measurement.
{"formula": "La6CoGe2S14", "space_group": "P3", "property": "refractive index and optical absorption", "method": {"name": "r²SCAN by independent particles, moved to HSE06's gap, without excitons, local fields, phonons or spin–orbit coupling", "program": "dft", "known_error": "We have no test on magnets, and in our tests on 54 other crystals with direct gaps over 1.2 eV, it missed the refractive index measured below the gap by 3% on average."}, "notes": ["HSE06 can open a false gap in a magnetic chalcogenide, pnictide or intermetallic compound of V, Cr, Fe, Co or Ni that is really a metal, or make a real gap far too wide: in one of our tests three times the measured one.", "The onsets share the error of HSE06's gap. In our tests on 44 magnetic insulators of 3d metals, HSE06 missed the measured gap, mostly an edge of absorption, by 0.7 eV on average, and was usually too wide.", "The remaining notes are on the crystal's structure and ground state.", "r²SCAN can choose the wrong magnetic order, or give one to a crystal that really has none."], "caution": "Some of these results are doubtful; see the notes after them.", "structure": {"cell": {"a": 10.347, "c": 5.85}, "sites": [["La", "3d", 0.1266, 0.3549, 0], ["La", "3d", 0.3555, 0.2302, 0.4986], ["Co", "1a", 0, 0, 0.7328], ["Ge", "1b", "1/3", "2/3", 0.5854], ["Ge", "1c", "2/3", "1/3", 0.0792], ["S", "1b", "1/3", "2/3", 0.2129], ["S", "1c", "2/3", "1/3", 0.7071], ["S", "3d", 0.0836, 0.2401, 0.4997], ["S", "3d", 0.1073, 0.5849, 0.7324], ["S", "3d", 0.2396, 0.1533, 0.9664], ["S", "3d", 0.5206, 0.1076, 0.2272]], "relaxed_in": "r²SCAN", "starting_structure": "a guess, made by putting other elements into another crystal's structure, and relaxing or resizing it with learned potentials"}, "values": {"refractive_index_at_long_wavelengths": 2.4, "electronic_permittivity": 5.78, "refractive_index_at_589_nm": 2.51, "refractive_index_at_589_nm_by_polarisation": {"across c": 2.51, "along c": 2.5}, "birefringence_at_long_wavelengths": 0.013, "birefringence_at_589_nm": 0.013, "abbe_number": 18, "onset_of_direct_absorption_at_1_per_μm_eV": 3.13, "onset_above_band_gap_eV": 0.34, "onset_of_direct_absorption_at_10_per_μm_eV": 4.16, "direct_absorption_at_589_nm_per_μm": 0, "efficiency_of_an_ideal_solar_cell_0.5_μm_thick_by_direct_absorption_percent": 3.1}, "ground_state": {"method": "r²SCAN", "program": "dft", "energy_above_hull_meV_per_atom": 0, "magnetic_order": "ferromagnetic", "kind_of_order_is_decided_in_this_method": false}, "notes_on_the_results": {"notes": ["Every transition is moved up by 1.46 eV, which makes the least direct gap 2.85 eV, as in HSE06. The band gap in HSE06 is 2.80 eV, and without phonons nothing is absorbed between the two.", "The transition across r²SCAN's least direct gap, at M, is forbidden or nearly so: its Kane energy 2|p|²/m is under 0.01 eV. The first transition at that point whose mean Kane energy is 1 eV or more lies 1.91 eV higher.", "Some polarisation reaches 1 per μm at 3.06 eV, and each has done so by 3.43 eV. But they don't all reach it at once until 3.62 eV. By axis, it is first reached at 3.42 eV across c and 3.06 eV along c.", "Up to 10 eV, the mean ε₂, smoothed, has a peak of 9.8 at 7.7 eV.", "Sunlight (AM1.5G) offers 3.1 mA/cm² above the band gap of 2.80 eV, of which a film 500 nm thick on a mirror, with no reflection at its front, absorbs 1.4 by direct transitions. With only the radiative loss of a perfect absorber with that gap, a film's efficiency would be 3.1%. That is as uncertain as the absorption near the edge.", "The shift exceeds the gap that it corrects, so the strength of the absorption near the edge is uncertain. Where that absorption is strong, the index is uncertain too, even at long wavelengths. In a magnet one shift for all transitions is crude, and those within an ion's own shell, which colour many such crystals, are missing. r²SCAN misplaces the f levels of La, so the transitions from or to them are unreliable.", "The remaining notes are on the crystal's structure and ground state.", "The magnetic order is undecided, since the lowest states are too close to rank with confidence.", "Without a U, the gap in r²SCAN of a compound with moments on an open d shell can be several times too narrow."]}, "run_times": {"this_property": ["HSE06 single point with band energies (23 atoms, 16 k-points, bands at 1 k-point, spin-polarised): 2.4 min on 16 vCPUs (AMD EPYC).", "r²SCAN single point with independent-particle optics, 2 runs (23 atoms, 128 k-points, spin-polarised): 1.9 min (1 k-point for the optics, 111 empty bands) and 68 min (177 empty bands) on 16 vCPUs (AMD EPYC).", "Together these used 19 vCPU-hours."]}}